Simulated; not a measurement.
{"formula": "C6H12CaMnO12", "space_group": "C2/c", "property": "refractive index and optical absorption", "method": {"name": "r²SCAN+U+rVV10 by independent particles, moved to HSE06's gap, without excitons, local fields, phonons or spin–orbit coupling", "program": "dft", "known_error": "We have no test on magnets, and in our tests on 54 other crystals with direct gaps over 1.2 eV, it missed the refractive index measured below the gap by 3% on average."}, "notes": ["In a magnet one shift for all transitions is crude, and those within an ion's own shell, which colour many such crystals, are missing. Local fields would lower the index and the absorption most for light polarised perpendicular to its layers. In our tests on four layered semiconductors, that index less the one within the layers was 0.2 to 0.6 too high, so a large birefringence may be half the real one, and a small one many times too small or of the wrong sign.", "The onsets share the error of HSE06's gap. We have no test on such salts of divalent manganese, and in our tests on ten ionic halides without moments, to which it gave 4 to 6 eV, HSE06 was 1.1 to 2.6 eV narrower than the measured band gap.", "The remaining notes are on the crystal's structure and ground state.", "In our tests on oxides of divalent Mn or Ni, the gap in r²SCAN with a U was mostly too narrow, by up to 1.8 eV.", "r²SCAN+U+rVV10 can choose the wrong magnetic order, or give one to a crystal that really has none."], "caution": "The crystal's structure or ground state is in some doubt; see the notes after the results.", "values": {"refractive_index_at_long_wavelengths": 1.59, "electronic_permittivity": 2.53, "refractive_index_at_589_nm": 1.61, "refractive_index_at_589_nm_by_polarisation": {"along a": 1.51, "along b": 1.62, "perpendicular to the ab plane": 1.68}, "birefringence_at_long_wavelengths": 0.163, "birefringence_at_589_nm": 0.173, "abbe_number": 57, "onset_of_direct_absorption_at_1_per_μm_eV": 6.26, "onset_above_band_gap_eV": 1.77, "onset_of_direct_absorption_at_10_per_μm_eV": 7.01, "direct_absorption_at_589_nm_per_μm": 0, "efficiency_of_an_ideal_solar_cell_0.5_μm_thick_by_direct_absorption_percent": 0.0}, "structure": {"cell": {"a": 13.504, "b": 7.529, "c": 13.165, "beta": 119.27}, "sites": [["Ca", "4e", 0, 0.117, 0.25], ["Mn", "4c", 0.25, 0.25, 0], ["H", "8f", 0.0344, 0.1983, 0.9738], ["H", "8f", 0.0952, 0.3055, 0.0904], ["H", "8f", 0.119, 0.3872, 0.6246], ["H", "8f", 0.1482, 0.3231, 0.445], ["H", "8f", 0.1647, 0.1406, 0.5087], ["H", "8f", 0.2542, 0.3399, 0.7442], ["C", "8f", 0.1248, 0.175, 0.7348], ["C", "8f", 0.1559, 0.4912, 0.2869], ["C", "8f", 0.1639, 0.3553, 0.717], ["O", "8f", 0.0702, 0.0771, 0.6478], ["O", "8f", 0.1088, 0.2155, 0.4478], ["O", "8f", 0.0992, 0.2763, 0.0201], ["O", "8f", 0.1089, 0.3516, 0.2323], ["O", "8f", 0.1484, 0.1224, 0.8361], ["O", "8f", 0.1993, 0.4943, 0.8965]], "relaxed_in": "r²SCAN+U+rVV10 (U = 1.7 eV on Mn)", "starting_structure": "a measured one from the Crystallography Open Database"}, "ground_state": {"method": "r²SCAN+U+rVV10", "program": "dft", "energy_above_hull_meV_per_atom": 71, "magnetic_order": "ferromagnetic", "kind_of_order_is_decided_in_this_method": false}, "notes_on_the_results": {"notes": ["Every transition is moved up by 1.24 eV, which makes the least direct gap 4.54 eV, as in HSE06. The band gap in HSE06 is 4.49 eV, and without phonons nothing is absorbed between the two.", "The transition across r²SCAN+U+rVV10's least direct gap, at Γ, is forbidden or nearly so: its Kane energy 2|p|²/m is under 0.01 eV. The first transition at that point whose mean Kane energy is 1 eV or more lies 2.71 eV higher.", "Direct absorption that is under 1 per μm, but can still matter in a thick piece, begins at the least direct gap of 4.54 eV.", "Some polarisation reaches 1 per μm at 6.12 eV, and at 6.99 eV all of them do, a spread of 0.87 eV. The first polarisation lies perpendicular to the ab plane and the last at 3° from a, 87° apart.", "Up to 12 eV, the mean ε₂, smoothed by 0.1 eV, has peaks of 2.6 at 8.2 eV and 2.1 at 10.5 eV.", "The remaining notes are on the crystal's structure and ground state.", "The magnetic order is undecided, since the lowest states are too close to rank with confidence.", "The gap depends on the order: in r²SCAN+U+rVV10 and on the same k-points, another state, with opposed spins and no net moment, has a gap that is 0.05 eV wider."]}, "run_times": {"this_property": ["HSE06 single point with band energies (64 atoms, 12 k-points, bands at 4 k-points, spin-polarised): 75 s on 16 vCPUs (AMD EPYC).", "r²SCAN+U+rVV10 single point with independent-particle optics (64 atoms, 75 k-points, 305 bands, k·p interpolation between the k-points, spin-polarised): 2.7 min on 16 vCPUs (AMD EPYC).", "r²SCAN+U+rVV10 single point with independent-particle optics (64 atoms, 75 k-points, 1 k-point for the optics, 108 empty bands, spin-polarised): 2.0 min on 16 vCPUs (AMD EPYC).", "Together these used 95 vCPU-minutes."]}}